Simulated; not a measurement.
{"formula": "Mg8PdAu2", "space_group": "Immm", "property": "Bader charges", "method": {"name": "r²SCAN, with Bader's analysis of the density", "program": "our DFT code", "known_error": "In our tests on over 100 crystals, our DFT code's and VASP's mean charges of an element differed by 0.01 e in the median, and by about 0.3 e at most, in perchlorates, where our DFT code's match a calculation with all the electrons."}, "notes": ["Sites are numbered by element in the order of the structure's list, and are given only where an element's atoms differ by 0.05 e or more.", "A Bader charge is not an oxidation state: in a salt it's usually smaller, and in an alloy it also counts how the atoms share the space.", "Our own script averages the atoms' charges, and gives any maximum of the density on a bond between two like atoms of a non-metal or metalloid to those atoms.", "Electrons between the atoms, as in an electride, count as an atom's unless the density has a maximum there.", "The values leave out spin–orbit coupling."], "values": {"mean_charges_e": {"Mg": 1.45, "Pd": -4.18, "Au": -3.73}, "charges_of_unlike_sites_e": {"Mg1": 1.38, "Mg2": 1.45, "Mg3": 1.49}, "mean_basin_volumes_Å3": {"Mg": 7.4, "Pd": 52.0, "Au": 49.2}}, "structure": {"cell": {"a": 4.486, "b": 7.488, "c": 12.479}, "sites": [["Mg", "4g", 0, 0.3059, 0], ["Mg", "4i", 0, 0, 0.142], ["Mg", "8l", 0, 0.2221, 0.3433], ["Pd", "2b", 0, 0.5, 0.5], ["Au", "4j", 0.5, 0, 0.3087]], "relaxed_in": "r²SCAN", "starting_structure": "a calculated one from the Alexandria database"}, "ground_state": {"method": "r²SCAN", "program": "our DFT code", "energy_above_hull_meV_per_atom": 37, "magnetic_order": "none"}, "run_times": {"this_property": ["Our DFT code, r²SCAN single point with Bader charges (11 atoms, 480 k-points): 17 s on 16 vCPUs (Intel Xeon)."]}}